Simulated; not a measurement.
{"formula": "Sr2AlGeP", "space_group": "P2_1/m", "property": "point defect", "of": {"defect": "Si on Al's site"}, "method": {"name": "DD-RSH-CAM supercell at one k-point, with the atoms held where r²SCAN+rVV10 left them after a search in PBEsol, and corrected for its size", "program": "VASP 6.6.1, with our DFT code for the band gap and the permittivities, and pydefect 0.10.1 for the correction", "known_error": "Seventeen donors' levels were 0.19 eV from measured ones on average, but the six deeper than 0.1 eV were 0.4 off and the worst 1.7."}, "notes": ["Charges from +1 to −1 were calculated, in a supercell of 50 atoms whose images lie 10.9 Å apart. There, at one mean-value k-point, away from Γ, VASP relaxed ten defect structures with PBEsol, and then, with r²SCAN+rVV10, the best at each charge that the defect held. A relaxation stops, often at its first step in the second functional, once it is predicted to gain under 4 meV more in the first or 8 meV in the second, and that gain is counted. One that runs out of steps may have up to 50 meV left. The size correction (after Kumagai and Oba) uses a static permittivity of 17 to 22 by axis.", "Only the nearest neighbours are listed, so longer bonds may be left out."], "caution": "Some of these results are doubtful; see the notes after them.", "values": {"host_band_gap_eV": 0.67, "stable_charges": [1, 0], "transition_levels": [{"charges": "+1/0", "above_valence_band_eV": null, "below_conduction_band_eV": null}]}, "structure": {"cell": {"a": 7.521, "b": 4.246, "c": 9.296, "beta": 107.16}, "sites": [["Sr", "2e", 0.176, 0.25, 0.4004], ["Sr", "2e", 0.2295, 0.25, 0.9625], ["Al", "2e", 0.5078, 0.25, 0.7311], ["Ge", "2e", 0.6812, 0.25, 0.3031], ["P", "2e", 0.8235, 0.25, 0.8238]], "relaxed_in": "r²SCAN+rVV10", "starting_structure": "a calculated one from the Alexandria database"}, "ground_state": {"method": "r²SCAN+rVV10", "program": "our DFT code", "energy_above_hull_meV_per_atom": 47, "magnetic_order": "none"}, "notes_on_the_results": {"notes": ["VASP then ran DD-RSH-CAM on three of the defect's structures and on the perfect cell, with the atoms held. Those are the states that were stable in r²SCAN or might become so, and the hybrid hasn't tested any other charge. The valence-band top is the perfect cell's highest level, moved by r²SCAN's step from its k-point to the true top, and the gap of 0.7 eV is DD-RSH-CAM's by our DFT code. DD-RSH-CAM's share of exact exchange falls from 100% at short range to 8% at long range, which is the inverse of the crystal's electronic permittivity, and is half way between at 0.4 Å.", "A carrier is widely spread in the hybrid. In so small a cell its exchange with itself and the size correction then make its level too deep, so that isn't settled.", "A charge of −1 isn't counted, since its last carriers are probably the band's own, which only so small a cell holds near the defect.", "As the Fermi level rises through the gap, the defect's charge seems to go from +1 to 0, then −1. (+1/0) isn't settled, and came out 0.45 eV above the valence-band top and 0.21 eV below the conduction-band bottom. (0/−1) isn't settled, and came out 0.64 eV above the valence-band top and 0.03 eV below the conduction-band bottom.", "Counting from the valence-band top, the study from r²SCAN+rVV10's energies, in HSE06's gap of 0.7 eV, has (+1/0) at 0.49 eV. That puts (+1/0) 0.19 eV below HSE06's conduction-band bottom.", "At a charge of +1, it has 1 P at 2.18 Å and 2 Ge at 2.43 Å, where Al had 1 P at 2.27 Å and 2 Ge at 2.52 Å. At a charge of 0, with one unpaired electron, it has 1 P at 2.19 Å and 2 Ge at 2.44 Å, where Al had 1 P at 2.27 Å and 2 Ge at 2.52 Å. At a charge of −1, it has 1 P at 2.20 Å and 2 Ge at 2.46 Å, where Al had 1 P at 2.27 Å and 2 Ge at 2.52 Å.", "At a charge of 0 and −1 a carrier has a wide orbital, which in so small a cell gains up to 0.14 eV too much by exchange with itself, so it may be bound that much less.", "At a charge of −1 the extra electrons spread widely from each of the search's usual starting structures that settled in PBEsol, whose conduction band lies too low. So four distorted starting structures were relaxed again at a k-point where that band lies 0.36 eV higher. None gave a settled structure with those electrons localised in the gap. A DX centre isn't ruled out.", "The remaining notes are on the crystal's structure and ground state.", "In r²SCAN+rVV10, a gap as narrow as this crystal's is often half the real one, or less."]}, "run_times": {"this_property": ["Our DFT code, r²SCAN DFPT permittivity and Born charges with their ground state (10 atoms, 84 k-points, 360-point k-mesh for the density and further k-points of its own for the field's response): 1.8 min on 16 vCPUs (AMD EPYC).", "Our DFT code, RPA@r²SCAN dielectric matrix at one q-point with its ground state (10 atoms, 2 k-points, 1,183 empty bands, 150 eV screening cutoff): 32 s on 16 vCPUs (Intel Xeon).", "Our DFT code, DD-RSH-CAM single point (10 atoms, 48 k-points): 79 s on 16 vCPUs (Intel Xeon).", "Our DFT code, DD-RSH-CAM's screened stand-in single point with band energies (10 atoms, 48 k-points, bands at 4 k-points): 5.2 min on 16 vCPUs (Intel Xeon).", "Our DFT code, r²SCAN single point, 2 runs (10 atoms): 9 s (36 k-points) and 24 s (144 k-points) on 4 vCPUs (AMD EPYC).", "Our DFT code, r²SCAN single point with band energies (10 atoms, 84 k-points, bands at 142 k-points): 16 s on 16 vCPUs (AMD EPYC).", "Our DFT code, r²SCAN single point with band energies, 3 runs (10 atoms, 84 k-points): from 18 s to 19 s (both of those: bands at 30 k-points) on 4 vCPUs (AMD EPYC), summing to 55 s.", "Our DFT code, HSE06 single point with band energies (10 atoms, 48 k-points, bands at 4 k-points): 1.9 min on 16 vCPUs (Intel Xeon).", "Our DFT code, r²SCAN single point with band energies (10 atoms, 72 k-points, bands at 4 k-points): 12 s on 4 vCPUs (Intel Xeon).", "Our DFT code, r²SCAN DFPT Γ-point phonons, permittivity and Born charges with their ground state (10 atoms, 84 k-points, 360-point k-mesh for the density and further k-points of its own for the field's response): 4.4 min on 16 vCPUs (Intel Xeon).", "pydefect, finite-size charge corrections, 12 runs: 2 to 3 s each on 4 vCPUs (AMD EPYC), summing to 30 s.", "Its runs, timed or not, include those on the perfect crystal, and the semilocal search for the defect's structures."]}}